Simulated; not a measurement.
{"material": "ZrO2 with Co on 3.12% of the cation sites and compensating vacancies on 1.56% of the O sites, stress-free", "series": ["ZrO2 with 1 X on cation sites and 1 anion vacancy, in a cell of 32 formula units, stress-free: the element X changes", "Fluorite oxides with 1 Co on cation sites and 1 anion vacancy, in a cell of 32 formula units, stress-free: the host changes", "ZrO2 with n Co on cation sites and n anion vacancies, in a cell of 32 formula units, stress-free: the number n changes"], "method": "Plane-wave PAW DFT in our DFT code, with static nuclei, in a neutral periodic cell of 32 formula units, Zr31CoO63. Structures were searched with the learned potential PET-MAD, which also proposed the steps, and relaxed on r²SCAN+rVV10's forces at the k-point (¼, ¼, ¼). Values in r²SCAN, PBEsol and LDA are each relaxed again in that functional, on its own lattice, and HSE06's are single points on the r²SCAN+rVV10 structures. Energies, gaps and charges are taken on four k-points that include Γ, after a search for lower electronic states, which also tries spin in the main method, and in the others if the gap is narrow. A gap is between the last filled and the first empty level there, a defect's included. The smooth cutoff is centred at 570 eV, or 510 eV in HSE06. The cell's edges are free and its angles held. The polar phase's long axis is a, its polar and spacer layers alternate along b, and its polar axis is c. Space groups are those of the pure oxides. The starting state was tested for a plateau by relaxing its atoms further, towards 0.001 eV/Å, and then its cell if they moved, and any fall of over 0.5 meV per formula unit was kept. The reversed states and any minimum on a route weren't tested so. The cations are in one fixed quasi-random arrangement. The moments of Co start high and parallel, and there is no Hubbard U. Coordinations are Hoppe's effective ones, with their weighted bond lengths. The dopants' and vacancies' sites aren't searched again in the reversed state, so it can differ in energy. Uniform reversal is a climbing elastic band on which the rows of anions along c are held in step, as is the ions' net shift along a and b. The atoms are otherwise free. A barrier is its top over the starting state. That top wasn't tested for a second unstable direction, so a lower way may lie beside it. The polarisation is half the charge that a reversal moves along c, by Berry phases. Those phases, and the images' and the reversed state's energies, are at (¼, ¼, ¼). The steepest slope is the field along c at which the band's own path would run downhill throughout. Nothing is relaxed in a field, so it only estimates the intrinsic coercive field. Real films switch by nuclei and moving walls, at lower fields. The free path holds no atoms, and its barrier depends on the cell's size. It was searched with PET-MAD, on which its way between the saddles rests. The other methods have only the saddle that is highest in the main one.", "known_errors": ["The checks against measurements give mean differences, for r²SCAN+rVV10 unless another method is named. Our marks were set beforehand. A value's is in brackets, and changes between compositions or stresses have to be within 50% of their size, with 80% going the right way.", "The polarisation by the tetragonal route, against spontaneous ones inferred from Y-doped HfO2 films: 12% off on 3 values (mark 20%). This met our marks.", "That polarisation, against √3 times the remanent one of (111) HfO2 films with Ce, Y or Zr: 2.1 times as large on 5 values (mark 20%); the changes are 46% off; 2 of 2 go the right way. This missed our marks. A remanent value counts only the part of a film that is polar and switches.", "The steepest slope of a uniform reversal's energy against its polarisation, on the route where it's least, against the coercive fields along c of (111) HfO2 films with Ce, Y or Zr: 7.7 times as large on 5 values (mark 50%). This missed our marks. Films switch by nuclei and moving walls.", "Barriers have no measured values. Other dopants weren't checked, nor the effects of vacancies or strain.", "VASP's r²SCAN+rVV10 differs by 4% on 22 barriers (of 74 meV per formula unit on average).", "In undoped crystals, on 24 barriers (of 106 meV per formula unit on average), the differences from the RPA are 5% for r²SCAN+rVV10, 7% for r²SCAN, 5% for PBEsol, 9% for LDA and 12% for HSE06.", "The free path is searched twice, the second time harder, and the lower sound one is kept. ", "Our DFT code warns that the Berry phases' mesh is coarse, but 2×2×4 k-points changed 15 polarisations by 0.3% at most.", "Another quasi-random arrangement of the dopants changed 48 uniform barriers by 11% on average, and 37 meV per formula unit at most."], "starting_state": {"r²SCAN+rVV10": {"a_b_c_A": [5.262, 5.058, 5.092], "volume_per_cation_site_A3": 33.88, "by_element": {"Co": {"coordination": 5.4, "bond_A": 2.108, "bader_charge_e": 1.36}, "Zr": {"coordination": 6.7, "bond_A": 2.143, "bader_charge_e": 2.69}, "O": {"coordination": 3.4, "bond_A": 2.141, "bader_charge_e": -1.34}}, "mean_anion_shifts_from_fluorite_A": {"tetragonal_along_a": 0.347, "polar_along_c": 0.274, "antipolar_along_c": 0.27}, "moment_muB": 3.0}, "gap_eV": {"r²SCAN+rVV10": 2.1, "HSE06": 4.26}}, "uniform_reversal": {"by the tetragonal structure": {"motion": "The threefold oxygens go back through their fluorite sites, and the same layers end polar.", "barrier_meV_per_formula_unit": {"r²SCAN+rVV10": 30.8, "r²SCAN": 30.7, "PBEsol": 31.0, "HSE06": 30.6}, "polarisation_uC_per_cm2": {"r²SCAN+rVV10": 49.3, "r²SCAN": 47.3, "PBEsol": 49.9, "LDA": 51.8}, "steepest_slope_as_a_field_there_and_back_MV_per_cm": {"r²SCAN+rVV10": [8.5, 6.9], "r²SCAN": [8.4, 6.6], "PBEsol": [8.7, 6.9], "LDA": [8.2, 7.3]}, "reversed_state's_energy_meV_per_formula_unit": {"r²SCAN+rVV10": 8.4, "r²SCAN": 8.6, "PBEsol": 8.5, "LDA": 8.2}, "r²SCAN+rVV10": {"tetragonal_minimum": "yes", "anions'_mean_travel_against_the_cations_A": 0.537, "effective_charge_of_an_anion_over_that_travel_e": -1.97, "images": {"charge_switched_uC_per_cm2": [0.0, 6.6, 13.1, 19.7, 25.8, 37.2, 48.5, 61.8, 73.9, 79.7, 85.7, 91.9, 98.5], "energy_meV_per_formula_unit": [0.0, 5.3, 16.5, 26.3, 29.4, 21.6, 15.1, 23.2, 30.7, 28.8, 22.1, 13.1, 8.4], "largest_force_left_eV_per_A": 0.07}}, "top": {"r²SCAN+rVV10": {"a_b_c_A": [5.231, 5.084, 5.093], "volume_per_cation_site_A3": 33.86, "by_element": {"Co": {"coordination": 5.4, "bond_A": 2.108, "bader_charge_e": 1.38}, "Zr": {"coordination": 6.4, "bond_A": 2.138, "bader_charge_e": 2.69}, "O": {"coordination": 3.3, "bond_A": 2.138, "bader_charge_e": -1.35}}, "mean_anion_shifts_from_fluorite_A": {"tetragonal_along_a": 0.293, "polar_along_c": -0.123, "antipolar_along_c": -0.101}, "moment_muB": 3.0}, "gap_eV": {"r²SCAN+rVV10": 2.27, "HSE06": 4.52}}}, "with the layers changing roles": {"motion": "The spacer layers turn polar as the polar ones turn into spacers. Halfway is the Pbcn structure, or the tetragonal one where the antipolar shift vanishes.", "barrier_meV_per_formula_unit": {"r²SCAN+rVV10": 41.6, "r²SCAN": 40.0, "PBEsol": 40.9, "LDA": 39.5, "HSE06": 40.3}, "polarisation_uC_per_cm2": {"r²SCAN+rVV10": 50.2, "r²SCAN": 47.7, "PBEsol": 50.6, "LDA": 52.8}, "steepest_slope_as_a_field_there_and_back_MV_per_cm": {"r²SCAN+rVV10": [8.7, 6.8], "r²SCAN": [8.6, 6.6], "PBEsol": [8.9, 6.7], "LDA": [9.0, 6.8]}, "reversed_state's_energy_meV_per_formula_unit": {"r²SCAN+rVV10": 20.2, "r²SCAN": 20.1, "PBEsol": 20.8, "LDA": 22.1}, "antipolar_shift_near_halfway_A": {"r²SCAN+rVV10": 0.0, "r²SCAN": 0.0, "PBEsol": 0.0, "LDA": 0.0}, "r²SCAN+rVV10": {"anions'_mean_travel_against_the_cations_A": 0.548, "effective_charge_of_an_anion_over_that_travel_e": -1.97, "images": {"charge_switched_uC_per_cm2": [0.0, 5.8, 11.7, 17.7, 24.4, 31.5, 40.1, 51.2, 60.9, 69.1, 76.2, 82.6, 88.7, 94.6, 100.4], "energy_meV_per_formula_unit": [0.0, 4.2, 13.9, 24.5, 30.8, 29.7, 22.5, 18.2, 25.5, 35.9, 41.5, 39.2, 31.6, 23.7, 20.2], "largest_force_left_eV_per_A": 0.07}}, "top": {"r²SCAN+rVV10": {"a_b_c_A": [5.235, 5.093, 5.092], "volume_per_cation_site_A3": 33.94, "by_element": {"Co": {"coordination": 4.8, "bond_A": 2.081, "bader_charge_e": 1.37}, "Zr": {"coordination": 6.3, "bond_A": 2.134, "bader_charge_e": 2.69}, "O": {"coordination": 3.2, "bond_A": 2.135, "bader_charge_e": -1.35}}, "mean_anion_shifts_from_fluorite_A": {"tetragonal_along_a": 0.303, "polar_along_c": -0.135, "antipolar_along_c": 0.109}, "moment_muB": 3.0}, "gap_eV": {"r²SCAN+rVV10": 2.22, "HSE06": 4.41}}}, "across the cation planes": {"motion": "The threefold oxygens go on through a plane of cations, by the Pbcm structure. That moves charge the opposite way to the other two routes.", "barrier_meV_per_formula_unit": {"r²SCAN+rVV10": 123.6, "r²SCAN": 135.2, "PBEsol": 126.6, "LDA": 122.5, "HSE06": 155.6}, "polarisation_uC_per_cm2": {"r²SCAN+rVV10": 65.6, "r²SCAN": 67.1, "PBEsol": 65.8, "LDA": 65.7}, "steepest_slope_as_a_field_there_and_back_MV_per_cm": {"r²SCAN+rVV10": [13.4, 13.4], "r²SCAN": [14.2, 14.2], "PBEsol": [13.8, 13.8], "LDA": [13.6, 13.6]}, "reversed_state's_energy_meV_per_formula_unit": {"r²SCAN+rVV10": 0.0, "r²SCAN": 0.0, "PBEsol": 0.0, "LDA": 0.0}, "r²SCAN+rVV10": {"anions'_mean_travel_against_the_cations_A": 0.705, "effective_charge_of_an_anion_over_that_travel_e": -2.0, "images": {"charge_switched_uC_per_cm2": [0.0, 8.5, 18.7, 31.9, 47.9, 65.6, 83.4, 99.3, 112.6, 122.8, 131.3], "energy_meV_per_formula_unit": [0.0, 7.7, 30.0, 66.5, 105.8, 123.5, 105.9, 66.7, 30.1, 7.7, 0.0], "largest_force_left_eV_per_A": 0.06}}, "top": {"r²SCAN+rVV10": {"a_b_c_A": [5.287, 5.008, 5.002], "volume_per_cation_site_A3": 33.11, "by_element": {"Co": {"coordination": 4.9, "bond_A": 2.043, "bader_charge_e": 1.34}, "Zr": {"coordination": 6.1, "bond_A": 2.124, "bader_charge_e": 2.67}, "O": {"coordination": 3.1, "bond_A": 2.11, "bader_charge_e": -1.34}}, "mean_anion_shifts_from_fluorite_A": {"tetragonal_along_a": 0.356, "polar_along_c": 0.615, "antipolar_along_c": 0.615}, "moment_muB": 3.0}, "gap_eV": {"r²SCAN+rVV10": 1.95, "HSE06": 3.92}}}}, "easiest_uniform_route": {"r²SCAN+rVV10": "by the tetragonal structure", "r²SCAN": "by the tetragonal structure", "PBEsol": "by the tetragonal structure", "HSE06": "by the tetragonal structure"}, "lowest_free_path_found": {"search": "PET-MAD relaxed 14 paths, towards 3 reversed states. The one that was kept, by its r²SCAN+rVV10 top, began as the route by the tetragonal structure, taken as a moving front. It has 2 high summits in PET-MAD, of which r²SCAN+rVV10 refined 1.", "barrier_meV_per_formula_unit": {"r²SCAN+rVV10": 28.3, "r²SCAN": 28.9, "PBEsol": 28.6, "LDA": 23.8, "HSE06": 28.6}, "r²SCAN+rVV10": {"barrier_eV_per_cell": 0.91, "barrier_over_the_lowest_uniform_one": 0.92, "rows_of_oxygen_at_the_top": {"under a fifth of the way": 0, "on their way": 7, "over four fifths of the way": 1}}, "top": {"r²SCAN+rVV10": {"a_b_c_A": [5.226, 5.084, 5.092], "volume_per_cation_site_A3": 33.83, "by_element": {"Co": {"coordination": 5.2, "bond_A": 2.102, "bader_charge_e": 1.37}, "Zr": {"coordination": 6.4, "bond_A": 2.14, "bader_charge_e": 2.69}, "O": {"coordination": 3.3, "bond_A": 2.139, "bader_charge_e": -1.35}}, "mean_anion_shifts_from_fluorite_A": {"tetragonal_along_a": 0.291, "polar_along_c": -0.116, "antipolar_along_c": -0.094}, "moment_muB": 3.0}, "gap_eV": {"r²SCAN+rVV10": 2.31, "HSE06": 4.6}}}, "changes": {"from": "ZrO2, stress-free", "the barrier to uniform reversal by the tetragonal structure, in meV per formula unit": {"r²SCAN+rVV10": -11.4, "r²SCAN": -10.1, "PBEsol": -10.5, "HSE06": -10.5, "methods_agree_on_the_sign": "yes"}, "the barrier to uniform reversal with the layers changing roles, in meV per formula unit": "Not compared, as the two cases' bands pass by different structures halfway.", "the barrier to uniform reversal across the cation planes, in meV per formula unit": {"r²SCAN+rVV10": -5.5, "r²SCAN": -7.2, "PBEsol": -8.2, "LDA": -8.2, "HSE06": -8.2, "methods_agree_on_the_sign": "yes"}, "the barrier on the lowest free path found, in meV per formula unit": {"r²SCAN+rVV10": -13.9, "PBEsol": -13.0, "LDA": -14.5, "HSE06": -12.3, "methods_agree_on_the_sign": "yes", "note": "The two paths differ in kind, as only one has its rows in step at its top."}, "the polarisation that reverses by the tetragonal structure, in μC/cm²": {"r²SCAN+rVV10": -4.4, "r²SCAN": -4.4, "PBEsol": -4.6, "LDA": -4.6, "methods_agree_on_the_sign": "yes"}, "the polarisation that reverses across the cation planes, in μC/cm²": {"r²SCAN+rVV10": -0.9, "r²SCAN": -0.7, "PBEsol": -0.4, "LDA": -0.4, "methods_agree_on_the_sign": "yes"}}, "r²SCAN+rVV10_structure_at_the_top_by_the_tetragonal_structure": {"cell_A": [[10.462, 0.0, 0.0], [0.0, 10.168, 0.0], [0.0, 0.0, 10.186]], "fractional_positions": {"Co": "0.9964 0.0154 0.0424", "Zr": "0.9914 0.0042 0.5289; 0.0049 0.2406 0.2741; 0.0095 0.2369 0.7842; 0.9906 0.5062 0.0285; 0.9952 0.4926 0.5161; 0.0081 0.7547 0.2705; 0.0198 0.7314 0.7600; 0.2539 0.0025 0.2714; 0.2582 0.0056 0.7825; 0.2401 0.2448 0.0273; 0.2381 0.2466 0.5292; 0.2511 0.5047 0.2760; 0.2628 0.5051 0.7818; 0.2379 0.7518 0.0263; 0.2470 0.7521 0.5231; 0.4944 0.0059 0.0275; 0.4889 0.0080 0.5262; 0.5022 0.2480 0.2752; 0.5072 0.2527 0.7759; 0.4904 0.5083 0.0313; 0.4899 0.5028 0.5227; 0.5061 0.7472 0.2799; 0.5149 0.7472 0.7766; 0.7558 0.0015 0.2691; 0.7449 0.0125 0.7659; 0.7449 0.2427 0.0238; 0.7429 0.2521 0.5192; 0.7542 0.5030 0.2762; 0.7624 0.5065 0.7754; 0.7414 0.7449 0.0332; 0.7512 0.7505 0.5258", "O": "0.1456 0.1268 0.1576; 0.1006 0.1167 0.4025; 0.1425 0.1116 0.6521; 0.1081 0.1102 0.9058; 0.0843 0.3656 0.1302; 0.1535 0.3669 0.3846; 0.0796 0.3511 0.6269; 0.1685 0.3525 0.8719; 0.1408 0.6212 0.1465; 0.1016 0.6195 0.3955; 0.1510 0.6164 0.6484; 0.1109 0.6075 0.8963; 0.0943 0.8689 0.1297; 0.1621 0.8613 0.3751; 0.0905 0.8551 0.6177; 0.1554 0.8539 0.8685; 0.3935 0.1349 0.1469; 0.3492 0.1334 0.3975; 0.3920 0.1387 0.6483; 0.3572 0.1380 0.8991; 0.3335 0.3938 0.1262; 0.4049 0.3895 0.3771; 0.3323 0.3936 0.6266; 0.4180 0.3981 0.8766; 0.3908 0.6379 0.1500; 0.3526 0.6323 0.3968; 0.4023 0.6377 0.6477; 0.3593 0.6410 0.8989; 0.3415 0.8923 0.1250; 0.4094 0.8874 0.3823; 0.3385 0.8936 0.6290; 0.4183 0.8943 0.8754; 0.6424 0.1154 0.1451; 0.6001 0.1187 0.3947; 0.6400 0.1269 0.6436; 0.6036 0.1189 0.8953; 0.5842 0.3587 0.1257; 0.6525 0.3660 0.3795; 0.5848 0.3683 0.6293; 0.6700 0.3584 0.8727; 0.6388 0.6167 0.1538; 0.6036 0.6217 0.4042; 0.6537 0.6284 0.6541; 0.6105 0.6175 0.9031; 0.5912 0.8627 0.1326; 0.6624 0.8627 0.3813; 0.5966 0.8754 0.6351; 0.6784 0.8642 0.8829; 0.8872 0.1422 0.1500; 0.8509 0.1260 0.3993; 0.8902 0.1323 0.6475; 0.8558 0.1195 0.8957; 0.8307 0.3975 0.1207; 0.9014 0.3800 0.3772; 0.8316 0.3920 0.6240; 0.9173 0.3922 0.8760; 0.8908 0.6355 0.1489; 0.8514 0.6282 0.3983; 0.9031 0.6238 0.6419; 0.8643 0.6537 0.8927; 0.8451 0.8894 0.1239; 0.9066 0.8813 0.3899; 0.8527 0.8766 0.6597"}}, "run_times": ["tighter r²SCAN+rVV10 relaxations of the phases in our DFT code, 4 runs (95 atoms): 136 to 248 s each on 8 vCPUs (Intel Xeon).", "one route's r²SCAN+rVV10 relaxations and elastic bands in our DFT code, with starts and steps from PET-MAD, 3 runs (95 atoms): 1,802 to 3,837 s each on 8 vCPUs (AMD EPYC).", "a search for paths with PET-MAD, and its r²SCAN+rVV10 saddles in our DFT code, 2 runs (95 atoms): 2,421 to 3,132 s each on 16 vCPUs (Intel Xeon).", "r²SCAN+rVV10 single points in our DFT code, with a search for lower electronic states and Bader charges (95 atoms): 1,500 s on 16 vCPUs (Intel Xeon 6975P-C).", "the phases, bands and saddle relaxed again in r²SCAN, in our DFT code, with steps from PET-MAD (95 atoms): 5,353 s on 8 vCPUs (Intel Xeon).", "tighter r²SCAN relaxations of the phases in our DFT code (95 atoms): 396 s on 8 vCPUs (AMD EPYC).", "r²SCAN single points in our DFT code, with a search for lower electronic states (95 atoms): 1,301 s on 16 vCPUs (Intel Xeon 6975P-C).", "the phases, bands and saddle relaxed again in PBEsol, in our DFT code, with steps from PET-MAD (95 atoms): 5,277 s on 8 vCPUs (Intel Xeon).", "tighter PBEsol relaxations of the phases in our DFT code (95 atoms): 230 s on 8 vCPUs (AMD EPYC).", "PBEsol single points in our DFT code, with a search for lower electronic states (95 atoms): 808 s on 16 vCPUs (AMD EPYC 9755).", "the phases, bands and saddle relaxed again in LDA, in our DFT code, with steps from PET-MAD (95 atoms): 3,834 s on 8 vCPUs (Intel Xeon).", "tighter LDA relaxations of the phases in our DFT code (95 atoms): 217 s on 8 vCPUs (AMD EPYC).", "LDA single points in our DFT code, with a search for lower electronic states (95 atoms): 1,046 s on 16 vCPUs (Intel Xeon).", "HSE06 single points in our DFT code, with a search for lower electronic states (95 atoms): 176 s on one H100.", "r²SCAN+rVV10 single points in our DFT code, with a search for lower electronic states and Berry phases (95 atoms): 2,806 s on 16 vCPUs (AMD EPYC).", "r²SCAN single points in our DFT code, with a search for lower electronic states and Berry phases (95 atoms): 5,274 s on 16 vCPUs (AMD EPYC 9755).", "PBEsol single points in our DFT code, with a search for lower electronic states and Berry phases (95 atoms): 1,718 s on 16 vCPUs (Intel Xeon).", "LDA single points in our DFT code, with a search for lower electronic states and Berry phases (95 atoms): 1,572 s on 16 vCPUs (Intel Xeon 6975P-C)."]}